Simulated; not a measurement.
{"formula": "CaIr3Si7", "space_group": "R-3c", "property": "dilute substitutional solute", "of": {"solute": "B", "on_the_site_of": "Si"}, "method": {"name": "r²SCAN supercell, relaxed in a fixed cell and corrected for its strain", "program": "dft", "known_error": "In pure non-magnetic metals, plain r²SCAN missed 22 measured heats of solution by 0.13 eV on average and up to 0.5, 32 changes of volume by 0.6 Å³ and up to 3.8, with transition metals' the worst, and 18 bindings with a vacancy by 0.07 eV and up to 0.2, and all three heats at saturation were 0.3 to 0.7 eV too high; no compound was checked."}, "notes": ["One atom of B took the place of one of Si in a supercell of 88 atoms that repeats every 11.0 Å, and the atoms were relaxed in the fixed cell. Each of two unlike sites was calculated.", "An element's sites are numbered in the order in which the structure lists them.", "The values leave out spin–orbit coupling."], "structure": {"cell": {"a": 7.601, "c": 20.002}, "sites": [["Ca", "6b", 0, 0, 0], ["Ir", "18e", 0.3206, 0, 0.25], ["Si", "6a", 0, 0, 0.25], ["Si", "36f", 0.0129, 0.2016, 0.1372]], "relaxed_in": "r²SCAN", "starting_structure": "a calculated one from the Materials Project"}, "values": {"replaces": "Si", "site": ["Si", "36f", 0.0129, 0.2016, 0.1372], "heat_of_solution_from_its_element_eV": 1.86, "chemical_potential_of_the_replaced_atom_for_that_heat_from_its_element_eV": -0.13, "heat_of_solution_at_saturation_eV": 2.13, "change_of_volume_Å3_per_solute_atom": -5.4}, "ground_state": {"method": "r²SCAN", "program": "dft", "energy_above_hull_meV_per_atom": 0, "magnetic_order": "none"}, "notes_on_the_results": {"notes": ["Its heat of solution on Si2 is 1.86 eV, counted from α-rhombohedral B (space group R-3m). That is for the growth of the host that favours the solute most, with a chemical potential, counted from the element at 0 K, of −0.13 eV for Si, in equilibrium with solid Ir₃Si₅ from the Materials Project and solid CaIr₂Si₂ (structure by analogy). The heat would be 2.12 eV on Si1. At saturation the heat on Si2 is 2.13 eV, with chemical potentials, counted from the elements at 0 K, of −0.27 eV for B and −0.13 eV for Si, in equilibrium with solid Ir₃Si₅ from the Materials Project, solid CaB₆ from the Materials Project and solid CaIr₂Si₂ (structure by analogy). That heat depends on how stable solid CaIr₂Si₂ really is, for which only a predicted structure was used. The higher the heat at saturation, the less dissolves there. The other elements' sites weren't calculated, and may be cheaper.", "With the B on Si2, relaxing moves the nearest atoms: 3 Ir by 0.04 Å inwards on average; 5 Si by 0.07 Å inwards on average. The B ends 0.31 Å off the site, and as nearest neighbours has 5 Si at 2.25 to 2.90 Å and 3 Ir at 2.36 to 2.59 Å. By the cell's stress and the host's bulk modulus, each atom of B would shrink the crystal by 5.4 Å³, or 36% of a mean atom's volume. This state has no moments, and no run started with one on the solute.", "On Si1 the B would change the volume by −5.4 Å³, and has 6 Si at 2.38 to 2.93 Å and 3 Ir at 2.39 Å.", "No site between the atoms was calculated, and B usually prefers one in a metal. Each cell was relaxed again after the B had been pushed 0.3 Å off its place, so that no symmetry could hold it. That lowered the cell's energy by 0.02 eV for the lone B on Si1, and the results above are for that form. A lower form may still have been missed. Zero-point motion and the entropy of vibrations are left out."]}, "run_times": {"this_property": ["Choice of a supercell: 3 s on 16 vCPUs (AMD EPYC).", "r²SCAN single point, 9 runs: from 10 s (22 atoms, 432 k-points) to 5.8 min (88 atoms, 108 k-points) on 16 vCPUs (AMD EPYC), summing to 23 min.", "r²SCAN relaxation in a fixed cell, 7 runs (88 atoms, 3×3×3 k-mesh): from 59 s (4 steps) to 3.2 min (6 steps) on 16 vCPUs (AMD EPYC), summing to 15 min.", "Together these used 10 vCPU-hours.", "Its runs, timed or not, include those on the perfect crystal, but not any shared ones behind its elements' energies and its competing phases."]}}